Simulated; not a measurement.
{"formula": "LiNiPaS3", "space_group": "P2_1/m", "property": "relaxed structure and formation energy", "method": {"name": "r²SCAN", "program": "dft", "known_error": "On compounds of Pa to Cm in our tests, with or without rVV10, it missed over 50 measured formation enthalpies by 0.07 to 0.08 eV per atom and 147 volumes by 2.2% on average. Its competing phases and elements may have used any of our builds. Put on one zero, their energies agreed within 0.13 meV per atom in nine of ten, but about one magnetic run in fifty ended in another state."}, "notes": ["A learned potential took the relaxation's first steps, and DFT finished it. No distortion of lower symmetry was looked for, except any that an order of spins or orbitals brings, so the crystal may be unstable against one.", "The values with spin–orbit coupling rest on a further run, with no atom moved. All the others leave it out. With Pa to Cm we haven't tested the coupling's effect on the formation energy against measurement, and it can differ much between functionals and between programs.", "The hull is built from a list of measured and predicted phases of these elements, in the same method. Most of those were relaxed by a learned potential and then loosely by DFT, which in a few left the potential's cell as it was.", "In our tests the cohesive energies of 22 transition metals missed by 0.4 eV per atom on average, and a compound carries its elements' errors in proportion.", "In our tests the cohesive energies of Th to Cm missed by up to 1 eV per atom.", "A label such as S1 counts that element's sites, in the structure's order.", "Our list of phases has no other structure of this formula, so none was compared.", "Few compounds of Pa have been made, so a missing competing phase is likelier than usual.", "Protactinium has no stable isotope, so this crystal is radioactive.", "Its two gaps alone don't show whether spin–orbit coupling has inverted the bands.", "With spin–orbit coupling a gap in r²SCAN is usually too narrow, unless the bands are inverted, so it needn't be nearer the real one than the gap without."], "caution": "Some of these results are doubtful; see the notes after them.", "values": {"formation_energy_eV_per_atom": -1.433, "energy_above_hull_meV_per_atom": 35, "cohesive_energy_eV_per_atom": 5.01, "band_gap_eV": 0.2, "gap_is_direct": false, "least_direct_gap_eV": 0.37, "density_g_per_cm3": 5.99, "volume_Å3_per_atom": 18.15, "magnetic_order": "none", "formation_energy_with_spin_orbit_eV_per_atom": -1.439, "band_gap_with_spin_orbit_eV": 0.07, "least_direct_gap_with_spin_orbit_eV": 0.25, "dimensions_of_bonding": 3, "is_polar": false, "nearest_neighbours_Å": {"Ni–S": 2.23, "Li–S": 2.51, "Pa–S": 2.71}, "neighbours": {"Li": "6 S at 2.51 to 2.77 Å [LiS₆ octahedron, uneven bonds, angles 84 to 96°]", "Ni": "4 S (1 at 2.23, 2 at 2.26 and 1 at 2.35 Å), 2 Ni at 2.53 Å, 3 Pa (1 at 2.90 and 2 at 3.22 Å) and 2 Li at 3.14 Å [NiS₄ tetrahedron, angles 97 to 114°]", "Pa": "7 S at 2.71 to 3.01 Å and 3 Ni (1 at 2.90 and 2 at 3.22 Å) [1 more S at 3.91 Å]", "S1": "3 Li (1 at 2.51 and 2 at 2.59 Å) and 2 Pa at 2.71 Å", "S2": "3 Ni (2 at 2.26 and 1 at 2.35 Å), 1 Li at 2.60 Å and 2 Pa at 2.78 Å", "S3": "1 Ni at 2.23 Å, 3 Pa (2 at 2.74 and 1 at 3.01 Å) and 2 Li at 2.77 Å"}, "shortest_distances_of_other_pairs_Å": {"Li–Li": 3.5, "Li–Pa": 3.72, "Pa–Pa": 3.72}, "lowest_mixture_of_other_formulas": [{"formula": "Li3PaS4", "space_group": "P2/c", "share_of_atoms": 0.444, "formation_energy_eV_per_atom": -1.694, "structure_is_from": "Alexandria"}, {"formula": "Ni3Pa6S14", "space_group": "P3", "share_of_atoms": 0.426, "formation_energy_eV_per_atom": -1.632, "structure_is_from": "Alexandria"}, {"formula": "Ni", "share_of_atoms": 0.083}, {"formula": "Ni3S2", "space_group": "R32", "share_of_atoms": 0.046, "formation_energy_eV_per_atom": -0.432, "structure_is_from": "the Materials Project"}], "energy_above_that_mixture_meV_per_atom": 35}, "structure": {"cell": {"a": 7.486, "b": 3.723, "c": 7.992, "beta": 102.1}, "sites": [["Li", "2e", 0.1448, 0.25, 0.1585], ["Ni", "2e", 0.5904, 0.25, 0.586], ["Pa", "2e", 0.6778, 0.25, 0.2492], ["S", "2e", 0.0953, 0.25, 0.838], ["S", "2e", 0.2717, 0.25, 0.4872], ["S", "2e", 0.5879, 0.25, 0.8643]], "relaxed_in": "r²SCAN", "before_relaxation": {"source": "a calculated one from the Alexandria database", "space_group": "P2_1/m", "cell": {"a": 7.49, "b": 3.728, "c": 8.029, "beta": 102.05}, "sites": [["Li", "2e", 0.1469, 0.25, 0.1595], ["Ni", "2e", 0.5915, 0.25, 0.5891], ["Pa", "2e", 0.6773, 0.25, 0.2476], ["S", "2e", 0.0954, 0.25, 0.8382], ["S", "2e", 0.2717, 0.25, 0.4897], ["S", "2e", 0.5881, 0.25, 0.8667]]}}, "notes_on_the_results": {"notes": ["With a gap as narrow as this crystal's, r²SCAN can put the wrong valley lowest, as it does in Ge.", "Through its 6 S, Li shares edges with 4 Li, 2 Ni and 4 Pa, and corners with 1 Ni and 6 Pa. Through its 4 S, Ni shares edges with 2 Li, 2 Ni and 3 Pa, and corners with 1 Li, 2 Ni (Ni–S–Ni 111°) and 3 Pa. Through its 7 S, Pa shares faces with 2 Pa, edges with 4 Li, 3 Ni and 2 Pa, and corners with 6 Li and 3 Ni.", "The formation energy is relative to bcc Li, ferromagnetic fcc Ni, tetragonal Pa and orthorhombic S₈.", "No lower state came from starting with parallel or opposed spins.", "The band gap is indirect, from Γ to a point near k = (0, 0.36, 0.43). The least direct gap lies at Γ. Here k is in the reciprocal axes of the conventional cell.", "In r²SCAN, a gap as narrow as this crystal's is often half the real one, or less."]}, "run_times": {"relaxation_and_ground_state": ["The learned potential PET-OMat, first guess at the structure, which DFT may not use (12 atoms): 15 s on 4 vCPUs (AMD EPYC).", "r²SCAN single point, 12 runs (12 atoms): from 12 s (80 k-points, light settings) to 37 s (80 k-points, spin-polarised, light settings) on 4 vCPUs (Intel Xeon), summing to 4.2 min.", "r²SCAN single point, 7 runs (24 atoms, spin-polarised, light settings): from 17 s (40 k-points) to 30 s (48 k-points) on 16 vCPUs (Intel Xeon), summing to 2.8 min.", "r²SCAN relaxation (12 atoms, 180 k-points, 7 steps): 19 s on 16 vCPUs (Intel Xeon).", "r²SCAN single point with band energies (12 atoms, 100 k-points, bands at 181 k-points): 15 s on 16 vCPUs (Intel Xeon).", "r²SCAN single point with band energies (12 atoms, 100 k-points, bands at 14 k-points): 22 s on 4 vCPUs (Intel Xeon).", "r²SCAN+SOC single point with band energies, 2 runs (12 atoms, 60 k-points): 17 s (bands at 14 k-points) and 17 s (with a search for the band edges over many further k-points) on 16 vCPUs (Intel Xeon).", "Together these used 82 vCPU-minutes."]}}